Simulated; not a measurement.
{"title": "H* + H* → H₂(g), at neighbouring atoms of two dimers in one row (Si–H and Si–H) on H-covered Si(001)-2×1, with one P atom just under the site", "sort": "recombinative desorption", "process": "epitaxy on Si from the vapour, or its doping, pretreatment or contamination", "equation": "H* + H* → H₂(g)", "surface": "H-covered Si(001)-2×1, with one P atom just under the site: rows of dimers, eight to a cell. Each dangling bond bears H. The site is neighbouring atoms of two dimers in one row (Si and Si), which each bear H. In the equation, * marks a group on the surface.", "series": [{"series": "recombinative desorption, as a guest atom changes (reaction: H* + H* → H₂(g); crystal: Si; face: (001)-2×1; cover of the other sites: H; at neighbouring atoms of two dimers in one row (Si–H and Si–H))", "what_changes": "a guest atom", "here": "with one P atom just under the site"}, {"series": "recombinative desorption, as the site changes (reaction: H* + H* → H₂(g); crystal: Si; face: (001)-2×1; cover of the other sites: H; a guest atom: with one P atom just under the site)", "what_changes": "the site", "here": "at neighbouring atoms of two dimers in one row (Si–H and Si–H)"}, {"series": "recombinative desorption, as the cover of the other sites changes (reaction: H* + H* → H₂(g); crystal: Si; face: (001)-2×1; a guest atom: with one P atom just under the site; at neighbouring atoms of two dimers in one row (Si–H and Si–H))", "what_changes": "the cover of the other sites", "here": "H"}, {"series": "recombinative desorption, as the reaction changes (crystal: Si; face: (001)-2×1; cover of the other sites: H; site: neighbouring atoms of two dimers in one row; a guest atom: with one P atom just under the site)", "what_changes": "the reaction", "here": "H* + H* → H₂(g), at neighbouring atoms of two dimers in one row (Si–H and Si–H)"}], "method": {"slab": "The slab has 7 atomic layers, and was built at the bulk's r²SCAN+rVV10 lattice constants. Its lowest two layers are held, as is the underside's ending of H. The top's reconstruction and cover were chosen, and weren't tested against others. For this record DFT relaxed all but the 64 held atoms of the slab's 160 (Si₁₁₁PH₄₈), in a periodic cell of 15.37 by 15.37 Å at 90° (2.36 nm²) that is 25 Å high.", "dft": "Plane-wave PAW DFT in our DFT code, with a cutoff of 510 eV (around which the plane waves fade out), the single k-point (0.25, 0.25), Gaussian smearing of 0.02 eV and a dipole correction. Each gas is one molecule in a box, at the same cutoff. Structures were converged on r²SCAN+rVV10's own forces, to 0.03 eV/Å unless a doubt says otherwise, by our optimiser, in which a learned potential only chooses the next point. Each energy is then a single point with a search for lower electronic states, magnetic ones included. The values in HSE06-D3(BJ), rev-vdW-DF2 and RPBE are such single points on r²SCAN+rVV10's structures, and not those methods' own minima or saddles. RPBE has no dispersion term, so can put a state that dispersion binds, as it does a large adsorbed molecule, far too high.", "search": "Paths were searched with the potential PET-MAD (PET-MAD-S 1.6, learned from r²SCAN without spin), with D3(BJ) added. From 1 choice of reacting atoms it relaxed 95 poses with the bonds half made, tried to climb from 1 of them to saddles, and drove the bonds from 10 other starts, and found 11 paths, repeats included. One of the lowest paths was then tried in DFT. Each saddle has a negative curvature in DFT, and was followed down on both sides. A lower path, or another reaction altogether, may exist.", "zero_point_terms": "They are harmonic, from the vibrations of 11 atoms at and around the reacting bonds, with all the others held. Each is for r²SCAN+rVV10's own states, and needn't suit a method whose value is between others.", "warnings": "The optimiser's points go through the program's interface for dynamics, which can warn of a trajectory's energy whenever the search jumps to an unrelated structure. A real change of electronic state at a given structure shows against its single point, and is then listed as a doubt."}, "known_errors": ["This sort of step missed our check against measurements. Against 6 measured barriers to the desorption of H₂ from Si, Ge and diamond, and of HCl and HBr from Ge, with zero-point terms added and the lowest of our mechanisms for each, r²SCAN+rVV10 was off by 0.33 eV on average (15% of their mean size), and too high in 4. On the same structures the error was 0.34 eV (15%) in HSE06-D3(BJ), 0.43 eV (19%) in rev-vdW-DF2, 0.49 eV (21%) in RPBE. Of 8 differences over 0.3 eV between those cases, r²SCAN+rVV10 had the right sign in 8, and was off by 0.63 eV (39%) on average. Most of the references rest on desorption peaks with an assumed prefactor, and are uncertain by about 15%. The largest misses, on diamond, are each for one mechanism. ", "In 94 random steps of this kind, a second search with two to four times the tries found a path more than 0.1 eV lower, or one with no barrier, in 6, where barriers averaged 1.0 eV. Six slower ones hadn't ended, and neither search can find a mechanism that wasn't among its routes.", "On our structures, mostly of non-metals, VASP's single points repeated 133 of r²SCAN+rVV10's barriers to 0.008 eV on average (1% of their mean size), and 159 reaction energies to 0.012 eV (1%). A finer k-mesh moved such values by under 0.01 eV on average (under 1%), and by 0.17 eV at most.", "Energies are electronic ones, extrapolated to no smearing, with no zero-point, thermal or entropy terms and no spin–orbit coupling. They hold for this slab and coverage, and the slab's size wasn't varied for this case."], "reacting_bonds": {"site_and_mechanism": "the two groups join and leave", "bonds_to_form": ["H159–H160"], "bonds_to_break": ["Si11–H159", "Si15–H160"]}, "outcome": "One saddle was found on the path.", "values": [{"quantity": "barrier", "definition": "The energy of the saddle less that of the surface before the step.", "eV": {"r²SCAN+rVV10": 1.71, "HSE06-D3(BJ)": 1.79, "rev-vdW-DF2": 1.55, "RPBE": 1.5}, "agreement": "The slab's 3 methods with dispersion span 0.24 eV, or 14% of r²SCAN+rVV10's value.", "zero_point_term_to_add_eV": {"r²SCAN+rVV10": -0.15}}, {"quantity": "reverse barrier", "definition": "The energy of the saddle less that of the path's end.", "eV": {"r²SCAN+rVV10": 0.45, "HSE06-D3(BJ)": 0.59, "rev-vdW-DF2": 0.48, "RPBE": 0.55}, "agreement": "The slab's 3 methods with dispersion span 0.14 eV, or 31% of r²SCAN+rVV10's value.", "zero_point_term_to_add_eV": {"r²SCAN+rVV10": -0.04}}, {"quantity": "reaction energy", "definition": "The energy of the products apart less that of the surface before the step. It's negative where the step releases energy. The surface after is the lowest of 3 relaxed forms.", "eV": {"r²SCAN+rVV10": 1.29, "HSE06-D3(BJ)": 1.27, "rev-vdW-DF2": 1.12, "RPBE": 0.93}, "agreement": "The slab's 3 methods with dispersion agree on the sign, and span 0.17 eV, or 13% of r²SCAN+rVV10's value. RPBE, without dispersion, has the same sign as r²SCAN+rVV10.", "zero_point_term_to_add_eV": {"r²SCAN+rVV10": -0.16}}, {"quantity": "reaction energy before anything leaves", "definition": "The energy of the path's end less that of the surface before the step.", "eV": {"r²SCAN+rVV10": 1.26, "HSE06-D3(BJ)": 1.2, "rev-vdW-DF2": 1.08, "RPBE": 0.96}, "agreement": "The slab's 3 methods with dispersion agree on the sign, and span 0.18 eV, or 14% of r²SCAN+rVV10's value. RPBE, without dispersion, has the same sign as r²SCAN+rVV10.", "zero_point_term_to_add_eV": {"r²SCAN+rVV10": -0.11}}, {"quantity": "desorption energy of what leaves", "definition": "The energy of the products apart less that of the path's end. It includes the surface's relaxation afterwards, and no barrier to it was searched for.", "eV": {"r²SCAN+rVV10": 0.04, "HSE06-D3(BJ)": 0.07, "rev-vdW-DF2": 0.05, "RPBE": -0.03}, "agreement": "The slab's 3 methods with dispersion agree on the sign, and span 0.03 eV.", "zero_point_term_to_add_eV": {"r²SCAN+rVV10": -0.05}}], "rate_constants": {"about": "log₁₀ of rates in s⁻¹ over one saddle at one site, by harmonic transition-state theory. Each takes its method's energies, and r²SCAN+rVV10's quantum vibrations of the atoms that the zero-point terms cover, with those under 50 cm⁻¹ raised to that. The spread is that of the methods with dispersion. It isn't the whole error, since tunnelling, other paths, anharmonic motion and the other atoms' entropy are left out. None is given where a barrier is too low for the theory, or from a molecule that the method binds by under 3kT. They haven't been checked against measurements, and aren't rates of growth or etching.", "tables": [{"of": "From the surface before the step over the saddle.", "rates": [{"celsius": 400, "log10_per_second": {"r²SCAN+rVV10": 1.5, "HSE06-D3(BJ)": 0.9, "rev-vdW-DF2": 2.7, "RPBE": 3.0}, "spread_in_decades": 1.8}, {"celsius": 600, "log10_per_second": {"r²SCAN+rVV10": 4.3, "HSE06-D3(BJ)": 3.8, "rev-vdW-DF2": 5.2, "RPBE": 5.5}, "spread_in_decades": 1.4}, {"celsius": 800, "log10_per_second": {"r²SCAN+rVV10": 6.0, "HSE06-D3(BJ)": 5.6, "rev-vdW-DF2": 6.8, "RPBE": 7.0}, "spread_in_decades": 1.2}, {"celsius": 1000, "log10_per_second": {"r²SCAN+rVV10": 7.2, "HSE06-D3(BJ)": 6.9, "rev-vdW-DF2": 7.9, "RPBE": 8.0}, "spread_in_decades": 1.0}]}]}, "notes": ["HSE06-D3(BJ)'s values are less sure, since the program warned of the surface before the step and the saddle (gap may close, dispersion reference change)."], "states": {"about": "All of these are r²SCAN+rVV10's, unless a key names another method. An atom's number is its place in the cell, and a bonded neighbour is any atom within about 1.3 times the sum of the covalent radii, which at a saddle can be a mere contact. Energies count from the surface before the step, with any arriving gas far away. An imaginary wavenumber is from DFT's curvature along a direction that the optimiser's model gave, so its size is a lower limit. Stiff vibrations are the harmonic ones above 1300 cm⁻¹, of the atoms around the reacting bonds alone. Bader's charges are left out where their basins were doubtful, and on a slab with covalent bonds between like atoms, where their signs can mislead. Löwdin's are on another scale, and are too positive by the electrons that their orbitals miss, as their mean shows. Atoms' moments are Hirshfeld's. A slab's gap and edges are those of the whole thin slab at its k-points, surface states and underside included, so they aren't the material's own. Those points omit Γ, so they can overstate even the slab's gap, and serve only to compare states. Where a molecule has no bound empty level, its LUMO is a state of its box. The dipole is the whole cell's, and is positive where its positive end is on top.", "in_order": [{"state": "the surface before the step", "is": "a minimum", "energy_eV": 0.0, "lengths_Å": {"H159–H160": 4.07, "Si11–H159": 1.49, "Si15–H160": 1.49}, "stiff_vibrations_per_cm": [2152, 2154, 2158, 2163], "bonded_neighbours_Å": {"Si11": "H159 1.49, P23 2.32, Si27 2.33, Si12 2.39", "Si15": "H160 1.49, Si27 2.35, Si31 2.35, Si16 2.40", "H159": "Si11 1.49", "H160": "Si15 1.49"}, "loewdin_charges_e": {"Si11": 0.22, "Si15": 0.15, "H159": -0.05, "H160": -0.05, "mean of all atoms": 0.04}, "moments_muB": {"cell": 1.0}, "gap_eV": {"r²SCAN+rVV10": 0.14, "HSE06-D3(BJ)": 0.3}, "band_edges_from_the_vacuum_eV": {"r²SCAN+rVV10": {"highest_filled": -3.57, "lowest_empty": -3.43}, "HSE06-D3(BJ)": {"highest_filled": -3.53, "lowest_empty": -3.23}}, "dipole_e_Å": 0.26}, {"state": "the path's start", "is": "a minimum", "energy_eV": 0.0, "lengths_Å": {"H159–H160": 4.05, "Si11–H159": 1.49, "Si15–H160": 1.49}}, {"state": "the saddle", "is": "a saddle", "energy_eV": 1.71, "lengths_Å": {"H159–H160": 1.01, "Si11–H159": 1.81, "Si15–H160": 1.8}, "angles_deg": {"Si11–H159–H160": 133, "Si15–H160–H159": 137}, "imaginary_wavenumber_per_cm": 911, "stiff_vibrations_per_cm": [2150, 2154], "bonded_neighbours_Å": {"Si11": "H159 1.81, Si27 2.37, Si12 2.42, P23 2.53", "Si15": "H160 1.80, Si27 2.35, Si16 2.41, Si31 2.41", "H159": "Si11 1.81", "H160": "Si15 1.80"}, "loewdin_charges_e": {"Si11": 0.01, "Si15": -0.01, "H159": -0.02, "H160": 0.02, "mean of all atoms": 0.04}, "moments_muB": {"cell": 1.0, "Si11": 0.32, "Si15": 0.21}, "gap_eV": {"r²SCAN+rVV10": 0.68, "HSE06-D3(BJ)": 0.96}, "dipole_e_Å": 0.1}, {"state": "the path's end", "is": "a minimum", "energy_eV": 1.26, "lengths_Å": {"H159–H160": 0.74, "Si11–H159": 3.29, "Si15–H160": 3.55}, "stiff_vibrations_per_cm": [2147, 2159, 4384], "bonded_neighbours_Å": {"Si11": "P23 2.37, Si27 2.41, Si12 2.46", "Si15": "Si31 2.36, Si27 2.36, Si16 2.40", "H159": "H160 0.74", "H160": "H159 0.74"}, "loewdin_charges_e": {"Si11": -0.14, "Si15": 0.02, "H159": 0.04, "H160": 0.03, "mean of all atoms": 0.04}, "moments_muB": {"cell": 1.0, "Si15": 0.58}, "gap_eV": {"r²SCAN+rVV10": 1.03, "HSE06-D3(BJ)": 1.36}, "dipole_e_Å": 0.04}, {"state": "the surface after the step", "is": "a minimum", "stiff_vibrations_per_cm": [2144, 2159], "bonded_neighbours_Å": {"Si11": "P23 2.37, Si27 2.41, Si12 2.46", "Si15": "Si31 2.36, Si27 2.36, Si16 2.40"}, "loewdin_charges_e": {"Si11": -0.14, "Si15": 0.02, "mean of all atoms": 0.04}, "moments_muB": {"cell": 1.0, "Si15": 0.59}, "gap_eV": {"r²SCAN+rVV10": 1.03, "HSE06-D3(BJ)": 1.36}, "band_edges_from_the_vacuum_eV": {"r²SCAN+rVV10": {"highest_filled": -4.9, "lowest_empty": -3.87}, "HSE06-D3(BJ)": {"highest_filled": -5.08, "lowest_empty": -3.72}}, "dipole_e_Å": 0.04}, {"state": "the leaving gas", "is": "a molecule of H₂", "lengths_Å": {"H159–H160": 0.74}, "stiff_vibrations_per_cm": [4430], "bonded_neighbours_Å": {"H159": "H160 0.74", "H160": "H159 0.74"}, "loewdin_charges_e": {"H159": 0.04, "H160": 0.04, "mean of all atoms": 0.04}, "homo_lumo_gap_eV": {"r²SCAN+rVV10": 10.91, "HSE06-D3(BJ)": 11.49}}]}, "structures": {"about": "Positions in Å of the reacting groups and the atoms that hold them, with the vacuum along +z. The slab is periodic in its plane, so two bonded atoms may be printed a cell apart. The minima and saddles are r²SCAN+rVV10's.", "the path's start": "Si11 8.40 7.67 14.85; Si12 10.79 7.69 14.94; Si15 8.40 11.52 14.97; Si16 10.80 11.53 14.98; P23 7.84 5.77 13.65; Si27 7.79 9.62 13.73; Si31 7.79 13.45 13.77; H159 7.76 7.46 16.18; H160 7.85 11.50 16.36", "the saddle": "Si11 8.36 7.84 15.18; Si12 10.76 7.73 14.99; Si15 8.39 11.41 15.06; Si16 10.79 11.51 14.98; P23 7.82 5.85 13.73; Si27 7.82 9.59 13.67; Si31 7.78 13.41 13.85; H159 8.27 9.16 16.41; H160 8.24 10.17 16.35", "the path's end": "Si11 8.21 7.59 15.23; Si12 10.66 7.68 14.99; Si15 8.40 11.48 14.92; Si16 10.80 11.52 14.98; P23 7.85 5.83 13.67; Si27 7.80 9.48 13.80; Si31 7.78 13.44 13.77; H159 9.28 9.14 17.93; H160 9.48 9.86 17.89"}, "run_times": ["relaxations with the learned potential PET-MAD and D3(BJ) (160 atoms): 27 s on 8 vCPUs (AMD EPYC).", "search for the step's paths with the learned potential PET-MAD and D3(BJ) (160 atoms): 625 s on 16 vCPUs (AMD EPYC).", "r²SCAN+rVV10 relaxation in our DFT code, with the learned potential PET-MAD choosing the steps, 8 runs (158 to 162 atoms): 194 to 721 s each on 16 vCPUs (AMD EPYC, Intel Xeon).", "r²SCAN+rVV10 single point in our DFT code, with a search for lower electronic states, 9 runs (158 to 160 atoms): 154 to 339 s each on 16 vCPUs (AMD EPYC, Intel Xeon).", "r²SCAN+rVV10 search for saddles and their ends in our DFT code, with the learned potential PET-MAD choosing the steps (160 atoms): 1,258 s on 16 vCPUs (AMD EPYC).", "r²SCAN+rVV10 relaxation of a molecule in our DFT code, with the learned potential PET-MAD choosing the steps (2 atoms): 26 s on 8 vCPUs (AMD EPYC).", "r²SCAN+rVV10 single point of a molecule in our DFT code, with a search for lower electronic states (2 atoms): 28 s on 8 vCPUs (AMD EPYC).", "rev-vdW-DF2 single point of a molecule in our DFT code, with a search for lower electronic states (2 atoms): 12 s on 8 vCPUs (AMD EPYC).", "RPBE single point of a molecule in our DFT code, with a search for lower electronic states (2 atoms): 7 s on 8 vCPUs (AMD EPYC).", "HSE06-D3(BJ) single point of a molecule in our DFT code, with a search for lower electronic states (2 atoms): 12 s on 8 vCPUs (AMD EPYC).", "rev-vdW-DF2 single point in our DFT code, with a search for lower electronic states (160 atoms): 115 s on 16 vCPUs (AMD EPYC).", "RPBE single point in our DFT code, with a search for lower electronic states (160 atoms): 78 s on 16 vCPUs (AMD EPYC).", "HSE06-D3(BJ) single point in our DFT code, with a search for lower electronic states (160 atoms): 21 s on one H200.", "rev-vdW-DF2 single points on 3 structures in our DFT code, with a search for lower electronic states (160 atoms): 349 s on 16 vCPUs (AMD EPYC).", "RPBE single points on 3 structures in our DFT code, with a search for lower electronic states (160 atoms): 256 s on 16 vCPUs (AMD EPYC).", "HSE06-D3(BJ) single points on 3 structures in our DFT code, with a search for lower electronic states (160 atoms): 58 s on one H200.", "r²SCAN+rVV10 force constants by finite differences in our DFT code, 4 runs (158 to 160 atoms): 1,122 to 1,924 s each on 16 vCPUs (AMD EPYC).", "r²SCAN+rVV10 force constants by finite differences in our DFT code (2 atoms): 23 s on 8 vCPUs (AMD EPYC)."]}